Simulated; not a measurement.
{"step": "Ir(cod)* + O* → Ir* + cyclo[CH(O)CH2CH2CHCHCH2CH2CH]*", "abbreviations": {"cod": "1,5-cyclooctadiene, C8H12"}, "face": "Ir(100)", "about": "Part of a network of reactions for the thermal atomic layer deposition of Ir on itself. The slab was cut from the crystal at rev-vdW-DF2's lattice (a = 3.859 Å), and is 7.7 Å thick, with its lowest 60% of atoms held. In rev-vdW-DF2 its surface energy is 22% above that of the lowest face that was tried, (111). In rev-vdW-DF2's tests of this slab with Cl, CO and an adatom, a finer k-mesh than the energies' moved an energy of adsorption by up to 0.009 eV (0.5%), a wider cell (where the site was the same) by 0.02 eV (0.9%), and more held layers by 0.06 eV (3.3%), where the percentages are of those energies' mean size. This face is as it was cut. A real clean Ir(100) takes on a denser, nearly hexagonal top layer, which many adsorbates undo, and which wasn't calculated.", "method": "Plane-wave PAW DFT in our DFT code. rev-vdW-DF2 made the structures and vibrations, from starts that learned potentials proposed, and r²SCAN+rVV10, optB88-vdW and RPBE are single points on those structures. optB88-vdW is close kin to rev-vdW-DF2, so their agreement shows little, and RPBE has no dispersion, so it binds large fragments too weakly. A star marks what is adsorbed. Each fragment is alone in its cell on a clean face, where a film that grows is crowded and rough. Energies are electronic, with no zero-point energy unless they say so. The slab is Ir125, with its lowest 75 atoms held, in a cell of 1.86 nm² by 27.5 Å, with a dipole correction. Its k-mesh is 2×2 shifted for structures and 3×3 shifted for energies, which are extrapolated from a Gaussian smearing of 0.2 eV. Each energy had a search for lower electronic states. rev-vdW-DF2's also tested for a magnet, and the other methods have spin only where it found one. Wavenumbers are with the slab held still, so by the reduced mass the stretch of a bond to one of its atoms is too low, by up to about half where that atom is much the lighter. Reactants and products are each at their lowest found, and apart, from runs that aren't among those timed here. Atoms count as bonded within 1.22 times the sum of their covalent radii plus 0.1 Å, and hollows of different stacking aren't told apart.", "search": "The learned potential PET-MAD began 64 scans, and refined the lowest. Another learned potential climbed from 32 copies of the lowest tops. DFT tried 1 of the lowest paths, and a lower one may exist. Moves between sites and conformers are taken to be faster than the step. One calculator jumped between all these structures, which is the likely cause of any warning on its trajectory's energy.", "known_errors": ["Against 15 barriers of small molecules on Ru, Rh, Ir and NiAl, derived from measurements (three are those of functionals that match molecular beams, one of them RPBE), the mean absolute error was 0.41 eV (46% of the mean size) in rev-vdW-DF2, 0.50 (55%) in r²SCAN+rVV10, 0.35 (39%) in optB88-vdW and 0.16 (18%) in RPBE. On average rev-vdW-DF2 put the 7 from the gas 0.56 eV (77%) too low, the 5 splittings on the surface 0.29 eV (31%) too low and the 3 recombinations 0.28 eV (22%) too high. In rev-vdW-DF2, 29 differences between them of over 0.2 eV (0.87 on average) were 58% off, and 86% had the right sign. So rev-vdW-DF2 missed our pass mark (0.2 eV and 25%, with differences under 50% off and 85% right in sign). RPBE met it. Trends between faces are barely tested. No measured case had a halogen, a precursor or a large ligand, or was on Mo or a silicide.", "In all 26 whole reactions that were checked against tabulated enthalpies (of metal halides, carbonyls and RuO₄), all four methods put the way from the gaseous precursor to the film too far uphill, by a mean 1.6 to 1.9 eV a molecule (47% to 57% of the mean size). Their spread doesn't show this error, and how it's shared among the steps is unknown.", "A random 162 steps were searched again on PET-MAD alone, about three times as hard and from another seed. In rev-vdW-DF2 its top was over 0.1 eV lower (about 14% of a typical barrier) in 24, and that much higher in 11. Only 10 of the lower ones were converged saddles that lead to the products, and those were at most 0.5 eV lower.", "As a test of the program alone, VASP made r²SCAN+rVV10 single points on the same structures for 1099 steps of smaller fragments without spin. Its barriers differed from our DFT code's by a mean 0.004 eV (0.6% of their mean size), and by at most 0.03."], "outcome": "On the lowest proposed path DFT couldn't converge this step's saddle, so the barrier is only an estimate, which may be too high or too low. The top is no stationary point: DFT relaxed it with its reacting coordinates held where PET-MAD's path was highest, and with springs on any other bond within the adsorbate that was about to part. Its distances from the slab were held too, as a first relaxation slid away from that point or was otherwise unsound. ", "reaction_energy_eV": {"rev-vdW-DF2": 1.0, "r²SCAN+rVV10": 0.84, "optB88-vdW": 1.11, "RPBE": 1.87, "range": "1.03 eV, 85% of their mean size (0.27 eV without RPBE)", "signs": "agree"}, "in_rev-vdW-DF2": {"apart": {"Ir(cod)*": "Ir to 4 Ir", "O*": "O to 2 Ir", "Ir*": "Ir to 4 Ir", "cyclo[CH(O)CH2CH2CHCHCH2CH2CH]*": "O to 2 Ir; C to 1 Ir (×2); C to 2 Ir; H to 1 Ir"}, "at_the_top": {"bonds_to_the_slab_Å": {"Ir1–Ir(s)": [2.46, 2.48, 2.6, 2.62], "C12–Ir(s)": [2.17], "O22–Ir(s)": [2.05, 2.13]}, "own_bonds_Å": {"C2–C4": 1.34, "C4–C6": 1.51, "C6–C9": 1.55, "C9–H10": 1.15, "C9–C12": 1.53, "C12–C14": 1.56, "C14–C16": 1.55, "C2–C19": 1.5, "C16–C19": 1.53, "C14–O22": 1.44}, "bader_charge_e": -0.41, "bader_charges_e": {"Ir1": 0.01, "C2": -0.06, "C4": -0.04, "C6": 0.04, "C9": 0.02, "C12": -0.12, "C14": 0.46, "C16": 0.03, "C19": 0.0, "O22": -0.95}, "work_function_eV": {"clean": 5.81, "with_it": 4.83}, "d_band_centre_of_the_bonded_atoms_when_clean_eV": -2.03, "largest_move_of_a_slab_atom_Å": 0.3}}, "notes": ["Whatever has over nine atoms other than H is in a wider cell than the rest. Each energy is taken against its own cell's clean slab."], "run_times": ["a search for a fragment's poses with the learned potential PET-MAD (146 atoms): 1,326 s on 16 vCPUs (Intel Xeon).", "a search for a step's saddles with the learned potential PET-MAD (147 atoms): 8,658 s on 16 vCPUs (Intel Xeon).", "rev-vdW-DF2 search for a saddle and its ends in our DFT code, with the learned potential PET-MAD choosing the steps (147 atoms): 3,800 s on 16 vCPUs (Intel Xeon).", "rev-vdW-DF2 relaxation of a slab in our DFT code (125 atoms): 186 s on 16 vCPUs (Intel Xeon).", "a run of our DFT code that needed more memory, 2 runs (125 to 147 atoms): 290 to 365 s each on 16 vCPUs (AMD EPYC, Intel Xeon).", "rev-vdW-DF2 single point on a slab in our DFT code, with a search for lower electronic states, 2 runs (125 to 147 atoms): 497 to 1,316 s each on 32 vCPUs (AMD EPYC, Intel Xeon).", "r²SCAN+rVV10 single point on a slab in our DFT code, with a search for lower electronic states, 2 runs (125 to 147 atoms): 524 to 783 s each on 16 vCPUs (AMD EPYC, Intel Xeon).", "optB88-vdW single point on a slab in our DFT code, with a search for lower electronic states, 2 runs (125 to 147 atoms): 178 to 421 s each on 16 vCPUs (AMD EPYC, Intel Xeon).", "RPBE single point on a slab in our DFT code, with a search for lower electronic states, 2 runs (125 to 147 atoms): 142 to 165 s each on 16 vCPUs (AMD EPYC).", "rev-vdW-DF2 single point on a slab in our DFT code, with a search for lower electronic states (125 atoms): 92 s on 16 vCPUs (AMD EPYC).", "searches for saddles and their ends with a learned potential, and not DFT (147 atoms): 28 s on one shared H100.", "rev-vdW-DF2 relaxation of a held top in our DFT code, with the learned potential PET-MAD choosing the steps (147 atoms): 976 s on 16 vCPUs (Intel Xeon).", "rev-vdW-DF2 force constants of an adsorbate by finite differences in our DFT code, 4 runs (147 atoms): 1,361 to 1,988 s each on 16 vCPUs (AMD EPYC, Intel Xeon)."]}